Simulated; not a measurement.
{"formula": "RbCa2NpBr8", "space_group": "P2/m", "property": "Mössbauer parameters", "of": {"nucleus": "237Np"}, "method": {"name": "r²SCAN", "program": "dft", "known_error": "In our tests its isomer shifts missed 6 measured ones by 6 mm/s on average, of a range of 92."}, "notes": ["The parameters are for atoms at rest. They are calculated with harder PAW data than usual. Velocities are for the γ ray of 59.54 keV. They are calculated without the U, on the structure and in the magnetic order that r²SCAN+U gave. The coupling is eQVzz, for the ground level's tabulated quadrupole moment Q of +3886 mb (Stone, IAEA, INDC(NDS)-0833, 2021).", "The isomer shift is against NpAl₂, from the density at the nucleus by a straight line that is fitted to the measured shifts of 6 sites. So few sites, of which only one is in a metal, make the known error itself unsure. The one of Np(VI) was missed by 16 mm/s when it was left out of the fit. We haven't compared this nucleus's calculated couplings with measured ones.", "Spin–orbit coupling is left out, which can move the gradients at and beside Np. In our tests it moved some heavy elements' by next to nothing, and Bi's in Bi₂Se₃ by over half.", "The gradients are those of the magnetic state, whose order, uneven filling of the orbitals or slight distortion can give a site a gradient or an asymmetry that the structure's symmetry forbids.", "The remaining notes are on the crystal's structure and ground state.", "The ground state's moments on neptunium are the spins alone, without the orbital moments that spin–orbit coupling brings. The real moments on neptunium, and their order, may be quite different, or they may vanish.", "With spin–orbit coupling a gap in r²SCAN+U is usually too narrow, so it needn't be nearer the real one than the gap without.", "r²SCAN+U can choose the wrong magnetic order, or give one to a crystal that really has none."], "caution": "The crystal's structure or ground state is in some doubt; see the notes after the results.", "structure": {"cell": {"a": 6.842, "b": 9.098, "c": 7.062, "beta": 90.51}, "sites": [["Rb", "1a", 0, 0, 0], ["Ca", "2l", 0.5, 0.2452, 0.5], ["Np", "1b", 0, 0.5, 0], ["Br", "2m", 0.2699, 0, 0.6218], ["Br", "2n", 0.2625, 0.5, 0.6632], ["Br", "4o", 0.2577, 0.2821, 0.1635]], "relaxed_in": "r²SCAN+U (U = 1 eV on Np)", "starting_structure": "a calculated one from the Alexandria database"}, "values": {"sites": {"Np": {"isomer_shift_mm_per_s": 31, "quadrupole_coupling_mm_per_s": null}}}, "ground_state": {"method": "r²SCAN+U", "program": "dft", "energy_above_hull_meV_per_atom": 64, "magnetic_order": "ferromagnetic", "kind_of_order_is_decided_in_this_method": false}, "notes_on_the_results": {"notes": ["At Np the calculation gives a quadrupole coupling eQVzz of −37.56 mm/s, from Vzz = −19.2 at 44° to its shortest bond (to Br) and η = 0.61, with Vzz in 10²¹ V/m².", "No quadrupole coupling is given as a value, since the f shell may be partly filled, and this calculation can't be relied on for which of its orbitals are filled.", "No hyperfine field is given, since at Np it usually comes mostly from the 5f electrons' orbital moment, which needs spin–orbit coupling.", "The remaining notes are on the crystal's structure and ground state.", "The magnetic order is undecided, since the lowest states are too close to rank with confidence.", "The electrons with a U may settle in several states, and this is the lowest that a search found in this cell."]}, "run_times": {"this_property": ["r²SCAN single point (12 atoms, 24 k-points, spin-polarised): 39 s on 4 vCPUs (Intel Xeon).", "r²SCAN single point (12 atoms, 96 k-points, spin-polarised): 36 s on 16 vCPUs (Intel Xeon).", "r²SCAN single point with electric field gradients (12 atoms, 96 k-points, spin-polarised, 800 eV cutoff): 1.9 min on 16 vCPUs (Intel Xeon).", "Together these used 43 vCPU-minutes."]}}